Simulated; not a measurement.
{"property": "core-level binding energies and their shifts (XPS)", "surface": "bare Ti(0001)", "species": "What this step leaves on the surface.", "step": "Dissociative adsorption, on bare Ti(0001): MoCl₅ dissociates at its bond to Cl", "equation": "MoCl₅ → MoCl₄* + Cl*", "notation": "A star marks what is bound to the surface.", "molecules": ["MoCl₅, molybdenum pentachloride"], "structure_from": "r²SCAN+rVV10 in our DFT code relaxed it, after a search with a learned potential. In that functional the step's energy is -10.76 eV, where a negative one is downhill. That doesn't show that the step occurs, and the product may have lower forms.", "series": ["Core levels after a step on several surfaces: MoCl₅ dissociates at its bond to Cl, changing the surface", "Core levels after a step on bare Ti(0001): MCl₅ dissociates at its bond to Cl, changing the central atom M", "Core levels after a step on bare Ti(0001): a precursor of Mo dissociates at its bond to Cl, changing the rest of the precursor"], "slab": "The slab was cut from the bulk crystal, with 4 atomic layers. The lowest 2 are held at the bulk's places. Here its cell has 64 Ti, Mo and 5 Cl in all, on 1.19 nm², which makes 0.84 of the added species per nm². This slab's lowest state is magnetic in r²SCAN+rVV10, and more weakly so in RPBE, which wasn't checked against a measurement.", "definition": "A binding energy is the energy that takes one electron out of that atom's core shell, with the other electrons relaxed and the nuclei held, as in the main line of an X-ray photoelectron spectrum (XPS). It counts from the Fermi level. For a shift from a gas, the clean face's work function is added. A shift is this line less the other, so that a positive one is a higher binding energy. Its initial-state part is the change in the depth of the shell's Kohn–Sham level without a hole, and its final-state part is the rest, which is negative where the hole is better screened. Satellites, multiplets and vibrations are left out.", "method": "Plane-wave PAW DFT in VASP 6.6.1, in r²SCAN, RPBE and PBEsol, all on that one structure, with a cutoff of 450 eV, real-space projectors, Gaussian smearing of 0.15 eV, a Γ-centred 3×3 mesh, and the Coulomb kernel cut off across the vacuum. The PAW files are Ti_sv, Mo_sv and Cl_GW. Each energy is the difference of two self-consistent total energies, with and without the hole (ΔSCF). The hole is spherical and has no spin, and the rest of the core is frozen. The runs have no spin. The electron goes to the Fermi level. Our own classical correction, for a charge and its mirror image with the calculated dipole, takes out the repulsion of the hole's periodic images. Charges are Bader's, from critic2, and count the hole's own. They're only a rough guide to a shift, since a hole makes its atom's basin swell, and the border between two atoms of one element moves easily. So a species' gain of Bader electrons overstates what the hole draws from the slab, most of all where its atom is bonded to the surface. A bond here is a distance within about 0.4 Å of the sum of two covalent radii.", "scale": "The calculation gives only differences, so each functional is made to match one measured line of each element, which no shift depends on: Mo 3d5/2 at 227.9 eV from the Fermi level in molybdenum (as given by the X-Ray Data Booklet); Cl 2p3/2 at 207.39 eV in HCl gas (as given by Beach, 1985); Ti 2p3/2 at 453.8 eV from the Fermi level in titanium (as given by the X-Ray Data Booklet).", "known_errors": "Our lab check was on faces of metals, clean and with atoms or small molecules. r²SCAN missed 19 measured shifts of the substrate's own top atoms by 0.07 eV on average, or 20% of their mean size (RPBE by 0.06 eV and PBEsol by 0.06 eV), and by 0.1 at most, and had the right sign in 15 of the 15 of 0.2 eV or more. It missed 34 binding energies by 0.20 eV on average, or 0.05% (RPBE by 0.26 eV and PBEsol by 0.27 eV), and by 0.7 at most. In a change of those from one species or surface to another it missed by 0.29 eV, or 23% of the changes' mean size. That met our own marks. It had no case like this one, with such a species on this sort of substrate, so these values' errors may be larger. A transition metal's own line in a compound is less sure: r²SCAN missed 6 measured shifts of Ti, Cr, Fe and Co between gases by 0.45 eV on average, or 18% (HSE06 by 0.30 eV). The scale of Mo is set in a metallic crystal, and carries over to other materials less well. On such scales r²SCAN's binding energies of gases were off from measurements by -0.1 to +0.1 eV for Sn, -1.2 to -0.3 eV for Ti, -1.1 to -0.3 eV for Cr, +0.3 to +0.4 eV for Fe and +0.2 to +0.9 eV for Co (at most 0.3%), and no other element was tested. A distance between such a line and another element's has that error too, and shifts between like compounds should be surer. On the molecules by which we chose the PAW files, r²SCAN's shifts differed on average from those of all-electron PySCF, whose whole core relaxes, by 0.17 eV for Mo (3%; 4 molecules; 0.04 eV in the final-state part alone), 0.09 eV for Cl (3%; 7 molecules; 0.03 eV in the final-state part alone) and 0.09 eV for Ti (3%; 3 molecules; 0.10 eV in the final-state part alone). In tests on Al, Cu or Ru, a line moved by 0.02 eV on average and 0.07 at most with the holes twice as far apart, at the same coverage (6 holes, in PBEsol); by 0.01 eV on average and 0.02 at most with a finer k-mesh (6 holes, in PBEsol); by 0.04 eV on average and 0.14 at most with a cutoff of 600 eV and exact projectors (6 holes, in r²SCAN). At the top of a tall species the holes' distance moved one by 0.11 eV. No thicker slab of a metal was tested. No shift of a surface species from a free molecule was checked against measurements, and such a one also has the error of the face's vacuum level. The lines are for this coverage, and include the field of the species in the other cells. In three PBEsol tests outside metals, a quarter of the coverage moved a line by 0.14 to 0.37 eV, or 14 to 27% of the species' change to the vacuum level. A line also depends on its structure: bonds 0.02 Å shorter moved one molecule's Hf 4f by 0.22 eV.", "substrate": {"about": "Its own lines are of a hole in a supercell of 96 atoms of the bulk crystal, at the slab's calculated lattice. The scales' crystals have lattices of their own, so even a pure metal's line can differ a little from the one that sets its scale.", "binding_energy_eV": {"Ti 2p3/2": {"r²SCAN": 453.73, "RPBE": 453.73, "PBEsol": 453.73}}, "clean_face's_work_function_eV": {"r²SCAN": 4.56, "RPBE": 4.31, "PBEsol": 4.49}, "work_function_with_the_species_in_r²SCAN_eV": 3.98}, "lines": [{"line": "Mo 3d5/2", "atom": "Mo1", "which_is": "Mo in Cl4Mo, bonded to 4 Cl, and to 3 Ti of the surface", "atoms_like_it_with_itself": 1, "bond_lengths_ang": {"Cl": [2.49, 2.51, 2.57, 2.58], "surface Ti": [2.39, 2.66, 2.67]}, "height_over_the_clean_face's_outermost_heavy_atom_ang": 1.8, "binding_energy_eV": {"r²SCAN": 227.33, "RPBE": 227.35, "PBEsol": 227.38}, "shifts": [{"from": "free Mo(CO)6's Mo bonded to 6 C", "eV": {"r²SCAN": -2.95, "RPBE": -3.05, "PBEsol": -2.92}, "initial-state_part_in_r²SCAN_eV": 0.04, "final-state_part_in_r²SCAN_eV": -2.99}], "in_r²SCAN": {"bader_charge_without_and_with_the_hole_e": [0.22, 0.04], "species'_gain_of_bader_electrons_with_the_hole": 1.07, "correction_for_the_hole's_images_already_included_eV": 0.0}}, {"line": "Cl 2p3/2", "atom": "Cl2", "which_is": "Cl in Cl4Mo, bonded to Mo, and to 3 Ti of the surface", "atoms_like_it_with_itself": 3, "bond_lengths_ang": {"Mo": [2.57], "surface Ti": [2.52, 2.59, 2.63]}, "height_over_the_clean_face's_outermost_heavy_atom_ang": 1.8, "binding_energy_eV": {"r²SCAN": 200.05, "RPBE": 200.01, "PBEsol": 200.04}, "shifts": [{"from": "free HCl's Cl bonded to H", "eV": {"r²SCAN": -2.78, "RPBE": -3.07, "PBEsol": -2.86}, "initial-state_part_in_r²SCAN_eV": 1.42, "final-state_part_in_r²SCAN_eV": -4.2}], "in_r²SCAN": {"bader_charge_without_and_with_the_hole_e": [-0.77, -0.2], "species'_gain_of_bader_electrons_with_the_hole": 0.57, "range_of_the_like_atoms'_initial-state_shifts_from_this_one_eV": [0.0, 0.12], "correction_for_the_hole's_images_already_included_eV": 0.0}}, {"line": "Cl 2p3/2", "atom": "Cl3", "which_is": "Cl, bonded to 3 Ti of the surface", "atoms_like_it_with_itself": 1, "bond_lengths_ang": {"surface Ti": [2.45, 2.51, 2.53]}, "height_over_the_clean_face's_outermost_heavy_atom_ang": 1.9, "binding_energy_eV": {"r²SCAN": 199.65, "RPBE": 199.62, "PBEsol": 199.65}, "shifts": [{"from": "free HCl's Cl bonded to H", "eV": {"r²SCAN": -3.18, "RPBE": -3.46, "PBEsol": -3.24}, "initial-state_part_in_r²SCAN_eV": 0.92, "final-state_part_in_r²SCAN_eV": -4.1}], "in_r²SCAN": {"bader_charge_without_and_with_the_hole_e": [-0.76, -0.15], "species'_gain_of_bader_electrons_with_the_hole": 0.48, "correction_for_the_hole's_images_already_included_eV": 0.0}}, {"line": "Cl 2p3/2", "atom": "Cl4", "which_is": "Cl in Cl4Mo, bonded to Mo, and to 2 Ti of the surface", "atoms_like_it_with_itself": 1, "bond_lengths_ang": {"Mo": [2.51], "surface Ti": [2.5, 2.6]}, "height_over_the_clean_face's_outermost_heavy_atom_ang": 2.2, "binding_energy_eV": {"r²SCAN": 199.73, "RPBE": 199.72, "PBEsol": 199.76}, "shifts": [{"from": "free HCl's Cl bonded to H", "eV": {"r²SCAN": -3.1, "RPBE": -3.36, "PBEsol": -3.13}, "initial-state_part_in_r²SCAN_eV": 1.03, "final-state_part_in_r²SCAN_eV": -4.13}], "in_r²SCAN": {"bader_charge_without_and_with_the_hole_e": [-0.73, -0.14], "species'_gain_of_bader_electrons_with_the_hole": 0.59, "correction_for_the_hole's_images_already_included_eV": -0.01}}, {"line": "Ti 2p3/2", "atom": "Ti5", "which_is": "surface Ti bonded to 9 Ti, and to 2 Cl and Mo of the species", "atoms_like_it_with_itself": 2, "bond_lengths_ang": {"Ti": "2.80 to 3.03", "species Cl": [2.58, 2.58], "species Mo": [2.67]}, "height_over_the_clean_face's_outermost_heavy_atom_ang": 0.0, "binding_energy_eV": {"r²SCAN": 453.61, "RPBE": 453.66, "PBEsol": 453.67}, "shifts": [{"from": "the substrate's own line", "eV": {"r²SCAN": -0.11, "RPBE": -0.07, "PBEsol": -0.06}, "initial-state_part_in_r²SCAN_eV": -0.05, "final-state_part_in_r²SCAN_eV": -0.06}], "in_r²SCAN": {"bader_charge_without_and_with_the_hole_e": [0.55, -0.19], "range_of_the_like_atoms'_initial-state_shifts_from_this_one_eV": [0.0, 0.17], "correction_for_the_hole's_images_already_included_eV": 0.0}}, {"line": "Ti 2p3/2", "atom": "Ti6", "which_is": "surface Ti bonded to 9 Ti, and to 2 Cl of the species", "atoms_like_it_with_itself": 2, "bond_lengths_ang": {"Ti": "2.83 to 3.00", "species Cl": [2.49, 2.53]}, "height_over_the_clean_face's_outermost_heavy_atom_ang": 0.1, "binding_energy_eV": {"r²SCAN": 453.83, "RPBE": 453.85, "PBEsol": 453.86}, "shifts": [{"from": "the substrate's own line", "eV": {"r²SCAN": 0.1, "RPBE": 0.12, "PBEsol": 0.13}, "initial-state_part_in_r²SCAN_eV": 0.29, "final-state_part_in_r²SCAN_eV": -0.19}], "in_r²SCAN": {"bader_charge_without_and_with_the_hole_e": [0.51, -0.14], "correction_for_the_hole's_images_already_included_eV": 0.0}}, {"line": "Ti 2p3/2", "atom": "Ti7", "which_is": "surface Ti bonded to 11 Ti, and to Mo and Cl of the species", "atoms_like_it_with_itself": 1, "bond_lengths_ang": {"Ti": "2.64 to 3.80", "species Mo": [2.39], "species Cl": [2.63]}, "height_over_the_clean_face's_outermost_heavy_atom_ang": -0.3, "binding_energy_eV": {"r²SCAN": 453.38, "RPBE": 453.42, "PBEsol": 453.42}, "shifts": [{"from": "the substrate's own line", "eV": {"r²SCAN": -0.35, "RPBE": -0.31, "PBEsol": -0.32}, "initial-state_part_in_r²SCAN_eV": -0.45, "final-state_part_in_r²SCAN_eV": 0.1}], "in_r²SCAN": {"bader_charge_without_and_with_the_hole_e": [0.29, -0.37], "correction_for_the_hole's_images_already_included_eV": 0.0}}, {"line": "Ti 2p3/2", "atom": "Ti8", "which_is": "surface Ti bonded to 9 Ti, and to Cl of the species", "atoms_like_it_with_itself": 5, "bond_lengths_ang": {"Ti": "2.77 to 3.01", "species Cl": [2.52]}, "height_over_the_clean_face's_outermost_heavy_atom_ang": 0.0, "binding_energy_eV": {"r²SCAN": 453.67, "RPBE": 453.69, "PBEsol": 453.69}, "shifts": [{"from": "the substrate's own line", "eV": {"r²SCAN": -0.05, "RPBE": -0.05, "PBEsol": -0.05}, "initial-state_part_in_r²SCAN_eV": 0.1, "final-state_part_in_r²SCAN_eV": -0.15}], "in_r²SCAN": {"bader_charge_without_and_with_the_hole_e": [0.06, -0.69], "range_of_the_like_atoms'_initial-state_shifts_from_this_one_eV": [-0.04, 0.16], "correction_for_the_hole's_images_already_included_eV": 0.0}}], "agreement_of_the_functionals": {"shifts_whose_sign_they_agree_on": 6, "shifts_whose_sign_they_disagree_on": 0, "other_shifts_within_0.1_eV_of_zero_in_one_or_more": 2, "their_mean_span": "0.13 eV, or 8% of the shifts' mean size"}, "clean_face's_top_atoms'_binding_energies_in_r²SCAN_eV": ["Ti bonded to 9 Ti, 0.0 Å deep: 453.67", "Ti bonded to 12 Ti, 2.2 Å deep: 453.67"], "structure": {"about": "In Å, with z along the outward normal. The atoms with lines are numbered, and the rest of the species and the slab's nearest atoms follow.", "cell_ang": [[11.71, 0.0, 0.0], [-5.855, 10.141, 0.0], [0.0, 0.0, 20.0]], "atoms": ["Mo1 0.00 0.00 0.00", "Cl2 2.36 -1.02 0.01", "Cl3 1.01 -4.02 0.04", "Cl4 1.15 2.20 0.38", "Ti5 -1.90 -0.35 -1.84", "Ti6 -0.46 -2.96 -1.73", "Ti7 0.96 -0.47 -2.14", "Ti8 3.95 -0.36 -1.84", "Cl -2.11 1.33 0.11", "Cl -1.69 -1.94 0.18", "Ti 1.02 -5.56 -1.86", "Ti 2.48 2.13 -1.73", "Ti 2.48 -2.96 -1.70", "Ti -3.42 2.16 -1.87", "Ti -0.41 2.01 -1.70", "Ti 1.02 -2.22 -4.11", "Ti 2.53 0.51 -4.10", "Ti -0.56 0.51 -4.19", "Ti -3.31 -2.88 -1.80", "Ti 3.85 -2.08 -4.00", "Ti 5.39 0.38 -4.10", "Ti -1.83 -2.08 -4.04", "Ti -3.44 0.42 -4.04", "Ti 6.79 -0.42 -1.87", "Ti -0.46 -4.64 -4.03", "Ti 5.40 2.11 -1.96", "Ti -1.96 -5.51 -1.94", "Ti 5.43 -2.95 -1.93", "Ti 6.84 -5.44 -1.89"]}, "run_times": ["the ground state of a slab in VASP, in PBEsol and then RPBE and then r²SCAN (70 atoms): 4,033 s on 16 vCPUs (AMD EPYC).", "a core hole of a slab in VASP, in PBEsol and then RPBE and then r²SCAN, 8 runs (70 atoms): 4,036 to 8,043 s each on 16 vCPUs (AMD EPYC, Intel Xeon)."]}